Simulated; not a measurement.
{"material": "amorphous Al₇₅Ba₂₅ oxide", "family": "amorphous high-κ oxides", "design": {"base": "Al", "second": "Ba", "second_percent": 25, "third": null, "third_percent": 0, "fourth": null, "fourth_percent": 0, "nitrogen": 0}, "nominal_atomic_percent": {"Al": 31.58, "Ba": 10.53, "O": 57.89}, "method": "One cell of this glass, which learned potentials quenched from the melt and DFT then relaxed. One cell's values scatter about the glass's. Springs kept the hot anions from pairing. So fast a quench leaves more disorder than a real glass has, and the composition may really crystallise or unmix. VASP then calculated the cells in r²SCAN+rVV10 at one k-point, without spin. A cell counts as relaxed if no force is over 0.15 eV/Å. A learned potential proposes how the ions follow a strain or a field, and directions in which it slides are pinned. That can leave one cell's modulus a fifth too high. The moduli are Voigt's averages, an upper bound. Neighbours are counted within 1.32 times the cation's usual distance to its three nearest anions, and their means are over the cations. The mean bond length averages each kind of bond's median. The formation energy is from the elements' crystals and molecules, whose runs had their own cutoff and k-meshes, with no correction. The electrons' responses are plain r²SCAN's. The spectrum is of independent electrons on a finer mesh, with the empty bands raised by HSE06's shift. Tauc's line is fitted where α is 30,000 to 200,000 per cm, and no gap is given where it ends well below the cells' lowest transitions. The index is at 633 nm, from ε∞ in a finite field, with that spectrum's dispersion.", "check_against_measurements": {"summary": "Against measurements on dense films and bulk glasses of oxides and oxynitrides, this method's mean error, and its root-mean-square error in a change, were: density 1% low and 5% (45 cases); Young's modulus 18% low and 21% (29 cases); index 1% high and 3% (34 cases); dielectric constant κ 3% low and 37% (76 cases); Tauc gap 13% low and 23% (31 cases, and 1 with no value). Over amorphous materials of all sorts, they were 1% high and 2% for 50 bond lengths, and 1% high and 13% for 53 coordination numbers. No formation energy or thermal conductivity was compared.", "properties": {"density": {"bar": "met", "least_change_taken_as_resolved": "12%"}, "Young's modulus": {"bar": "missed, with an error in a change of 21% (23% among films), against a bar of 11% and 64% for predicting no change", "least_change_taken_as_resolved": "26%"}, "refractive index": {"bar": "missed, with an error in a change of 4.1% among films, against a bar of 3.5% and 19% for predicting no change", "least_change_taken_as_resolved": "7%"}, "dielectric constant κ": {"bar": "missed, with an error in a change of 37% (45% among films), against a bar of 15% and 90% for predicting no change", "least_change_taken_as_resolved": "57%"}, "Tauc gap": {"bar": "missed, with an error in a change of 23%, against a bar of 9% and 39% for predicting no change", "least_change_taken_as_resolved": "26%"}, "mean bond length": {"bar": "missed, with an error in a change of 2.7% among films, against a bar of 2% and 22% for predicting no change", "least_change_taken_as_resolved": "4%"}, "mean coordination number": {"bar": "missed, with an error in a change of 13% (15% among films), against a bar of 10% and 69% for predicting no change", "least_change_taken_as_resolved": "17%"}}}, "atoms_in_the_cell": {"Al": 32, "Ba": 11, "O": 59}, "density_g_per_cm3": 3.757, "youngs_modulus_gpa": 81.285, "mean_coordination": 5.186, "mean_bond_length_angstrom": 2.178, "formation_energy_ev_per_atom": -3.224, "bulk_modulus_gpa": 70.325, "shear_modulus_gpa": 31.088, "failures": [], "structure_from_the_learned_potential": {"cubic_cell_side_angstrom": 11.374, "positions_angstrom": {"Al": [[0.029, 1.276, 1.656], [6.017, 1.453, 0.252], [10.221, 7.538, 11.166], [4.93, 4.378, 5.49], [7.832, 5.459, 1.286], [3.628, 2.442, 0.881], [1.692, 4.758, 5.219], [7.155, 6.585, 4.345], [7.334, 5.068, 7.126], [1.789, 8.328, 5.88], [0.651, 9.735, 1.007], [7.99, 0.626, 9.681], [3.039, 5.887, 7.183], [5.935, 10.842, 2.932], [9.404, 3.148, 8.699], [5.672, 7.104, 11.274], [9.064, 0.294, 7.143], [3.837, 9.033, 1.142], [5.838, 9.692, 10.462], [0.789, 10.96, 7.384], [1.346, 3.867, 2.192], [10.248, 4.972, 0.233], [9.52, 9.298, 8.547], [7.164, 9.287, 4.882], [11.258, 2.205, 6.294], [6.567, 10.272, 7.463], [9.069, 2.431, 0.232], [4.85, 7.812, 5.353], [5.077, 1.938, 2.949], [5.632, 7.551, 8.166], [8.617, 7.181, 6.512], [0.098, 0.342, 10.255]], "Ba": [[1.27, 3.522, 9.702], [0.827, 7.179, 2.92], [2.242, 7.576, 10.046], [2.645, 10.979, 3.883], [9.65, 3.552, 3.585], [10.189, 10.481, 4.425], [6.691, 1.735, 5.856], [4.574, 5.328, 2.414], [5.661, 4.111, 9.723], [8.625, 10.164, 0.977], [3.609, 11.365, 8.961]], "O": [[8.244, 5.567, 5.685], [4.297, 7.133, 7.059], [8.377, 7.969, 4.969], [8.185, 4.338, 8.414], [6.088, 8.04, 4.029], [0.221, 10.976, 2.174], [6.649, 8.54, 0.082], [0.708, 1.505, 0.057], [7.509, 10.246, 3.437], [9.582, 8.774, 10.168], [10.779, 8.48, 1.202], [7.11, 6.817, 7.517], [7.901, 10.656, 6.116], [7.577, 5.651, 2.971], [10.012, 3.5, 10.414], [4.17, 7.319, 0.814], [1.675, 6.45, 6.111], [4.384, 1.761, 10.784], [9.665, 1.428, 5.83], [5.25, 0.56, 4.142], [9.639, 1.531, 1.642], [5.308, 2.986, 1.368], [1.788, 9.492, 7.26], [4.632, 9.896, 2.372], [5.908, 4.085, 6.916], [3.262, 4.48, 6.061], [0.377, 3.663, 5.424], [3.449, 1.518, 2.335], [11.303, 6.202, 10.677], [2.714, 5.402, 8.776], [5.711, 0.394, 7.631], [9.71, 7.975, 7.485], [8.114, 10.495, 8.562], [7.483, 2.14, 10.792], [1.078, 0.612, 8.802], [5.461, 5.971, 4.965], [0.582, 8.857, 4.752], [9.091, 6.385, 0.503], [8.757, 3.982, 1.106], [2.126, 8.978, 1.516], [3.27, 8.394, 4.904], [11.297, 4.764, 1.653], [0.902, 0.74, 6.053], [5.205, 3.259, 4.185], [0.64, 2.401, 2.814], [9.638, 0.614, 10.457], [5.208, 6.729, 9.635], [10.43, 10.601, 7.617], [2.548, 3.804, 0.877], [10.902, 2.917, 7.868], [6.585, 11.279, 10.63], [5.784, 9.225, 8.749], [6.318, 0.793, 1.844], [0.667, 10.126, 10.708], [8.483, 1.614, 8.258], [5.942, 9.076, 6.234], [6.347, 5.593, 0.426], [4.13, 9.716, 10.89], [2.022, 4.899, 3.502]]}}, "structure_relaxed_by_dft": {"cubic_cell_side_angstrom": 11.361, "positions_angstrom": {"Al": [[0.032, 1.271, 1.661], [6.007, 1.467, 0.25], [10.199, 7.52, 11.152], [4.929, 4.374, 5.484], [7.824, 5.44, 1.289], [3.615, 2.446, 0.864], [1.693, 4.75, 5.212], [7.158, 6.584, 4.348], [7.336, 5.063, 7.124], [1.787, 8.317, 5.871], [0.641, 9.712, 1.003], [7.973, 0.629, 9.67], [3.04, 5.878, 7.179], [5.922, 10.835, 2.932], [9.396, 3.143, 8.688], [5.67, 7.095, 11.264], [9.052, 0.294, 7.137], [3.827, 9.02, 1.139], [5.827, 9.687, 10.45], [0.787, 10.942, 7.374], [1.341, 3.856, 2.195], [10.236, 4.957, 0.233], [9.51, 9.288, 8.543], [7.154, 9.281, 4.882], [11.244, 2.203, 6.278], [6.555, 10.267, 7.451], [9.07, 2.411, 0.224], [4.844, 7.802, 5.34], [5.068, 1.938, 2.938], [5.628, 7.553, 8.153], [8.628, 7.168, 6.518], [0.096, 0.344, 10.241]], "Ba": [[1.278, 3.518, 9.687], [0.827, 7.161, 2.921], [2.222, 7.565, 10.03], [2.628, 10.973, 3.875], [9.627, 3.549, 3.572], [10.184, 10.487, 4.41], [6.702, 1.734, 5.835], [4.563, 5.333, 2.419], [5.66, 4.113, 9.72], [8.607, 10.143, 0.998], [3.602, 11.346, 8.955]], "O": [[8.255, 5.557, 5.687], [4.293, 7.126, 7.051], [8.367, 7.964, 4.981], [8.184, 4.341, 8.416], [6.088, 8.036, 4.016], [0.215, 10.954, 2.167], [6.637, 8.537, 0.086], [0.711, 1.501, 0.062], [7.498, 10.251, 3.444], [9.548, 8.765, 10.167], [10.756, 8.461, 1.205], [7.108, 6.815, 7.506], [7.885, 10.641, 6.111], [7.605, 5.65, 2.978], [10.008, 3.493, 10.399], [4.162, 7.31, 0.808], [1.677, 6.439, 6.102], [4.376, 1.771, 10.75], [9.648, 1.426, 5.817], [5.23, 0.561, 4.14], [9.632, 1.526, 1.648], [5.301, 2.985, 1.351], [1.784, 9.472, 7.259], [4.625, 9.888, 2.361], [5.909, 4.08, 6.908], [3.263, 4.47, 6.057], [0.373, 3.662, 5.41], [3.442, 1.52, 2.315], [11.295, 6.192, 10.676], [2.727, 5.39, 8.775], [5.701, 0.41, 7.615], [9.729, 7.951, 7.497], [8.106, 10.488, 8.549], [7.475, 2.14, 10.773], [1.076, 0.611, 8.788], [5.464, 5.967, 4.964], [0.573, 8.845, 4.745], [9.067, 6.365, 0.483], [8.744, 3.963, 1.1], [2.116, 8.954, 1.506], [3.264, 8.381, 4.886], [11.276, 4.751, 1.662], [0.89, 0.729, 6.038], [5.206, 3.262, 4.17], [0.648, 2.387, 2.821], [9.627, 0.628, 10.449], [5.22, 6.726, 9.623], [10.416, 10.583, 7.602], [2.543, 3.818, 0.876], [10.891, 2.901, 7.858], [6.572, 11.272, 10.621], [5.777, 9.227, 8.738], [6.305, 0.801, 1.846], [0.657, 10.109, 10.69], [8.469, 1.614, 8.246], [5.93, 9.062, 6.23], [6.329, 5.584, 0.446], [4.12, 9.706, 10.878], [2.029, 4.891, 3.494]]}}, "run_times": ["melt and quench on the learned potential PET-MAD-S 1.6 (with VASP's single points, to correct its pressure), 6 runs (100 to 102 atoms): 6,919 to 9,547 s each on 4 vCPUs (AMD EPYC).", "r²SCAN+rVV10 relaxation in VASP, 6 runs (100 to 102 atoms): 376 to 1,545 s each on 16 vCPUs (AMD EPYC, Intel Xeon).", "r²SCAN response to a field in VASP, 4 runs (100 to 102 atoms): 933 to 1,976 s each on 16 vCPUs (AMD EPYC).", "r²SCAN+rVV10 force constants in VASP, 4 runs (100 to 102 atoms): 624 to 834 s each on 16 vCPUs (AMD EPYC).", "r²SCAN+rVV10 elastic constants in VASP, 6 runs (100 to 102 atoms): 773 to 2,609 s each on 16 vCPUs (AMD EPYC, Intel Xeon).", "HSE06 levels in VASP, 4 runs (100 to 102 atoms): 161 to 258 s each on 16 vCPUs (AMD EPYC, Intel Xeon).", "r²SCAN optical spectrum in VASP, 4 runs (100 to 102 atoms): 402 to 875 s each on 16 vCPUs (AMD EPYC, Intel Xeon)."]}